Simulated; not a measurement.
{"what": "Modifying a surface, as before an etch: added HCl, on bare α-quartz SiO₂(0001), closed by siloxane bridges", "coverage": "2 HCl molecules in the cell, which is 1.4 per nm², or 2/7 for each (1×1) cell of the unreconstructed face", "series": "The coverage changes, through 1, 2, 4, 5, 7 and 10 in the cell.", "method": "Plane-wave PAW DFT in our DFT code, with a smooth cutoff centred on 570 eV, a Γ-centred 2×2 mesh, a dipole correction, and Gaussian smearing of 0.02 eV, extrapolated to zero. Slabs and gases were relaxed in r²SCAN+rVV10. RPBE, rev-vdW-DF2 and HSE06 are single points on the r²SCAN+rVV10 structures and lattice, and of those only rev-vdW-DF2 has dispersion. The cell keeps the untreated lattice, so a modified layer can be strained. Energies have no zero-point, thermal or spin–orbit terms, and none is a barrier. Each slab's energy had a search for lower electronic states, spin-polarised ones included (a lighter one in HSE06). Each gas is the lowest of a few shapes, in each functional's own lowest spin, which needn't be the measured ground state.", "starting_surface": "H₁₄O₇₇Si₃₅, over 143.6 Å². The slab was cut from the bulk crystal, with five planes of Si. Its lowest layers are held at the bulk's places, and their cut bonds are capped with OH. Its top was annealed with the learned potential PET-MAD-S 1.6, and r²SCAN+rVV10 then chose among several forms. Its highest filled level lies at its back.", "search": "Basin hopping with short anneals, on the learned potentials PET-MAD-XS and PET-MAD-S (1.6), which have no spin, tried 3,845 structures, with the added atoms on the surface, in its bonds and beneath it. From the lowest, 200 more were tried on another learned potential. The lowest structures at a neighbouring coverage (after a further search) and with other added elements were also tried here, first on a learned potential. The surface's own atoms could move, but none was added or lost. A structure didn't count if a molecule had come off (but for a hydride that hydrogen bonds hold), if two like added atoms had bonded, if one lay among the held atoms, or if it stood over 6 Å above the starting top. DFT calculated 17 of them and relaxed 11, with PET-MAD-S choosing the optimiser's steps. The lowest in this cell needn't be the real surface's form, nor one that it can reach.", "known_errors": "This surface's values haven't been checked against measurements. On elemental metals, r²SCAN+rVV10 overbound 14 measured adatoms by a mean 12% of their bonds (0.41 eV), and RPBE erred by 5%. Against nine measured enthalpies of reactions among main-group gases, the bare electronic energies were off by a mean 2% (0.16 eV) in r²SCAN+rVV10, 8% in RPBE, 5% in rev-vdW-DF2 and 2% in HSE06. Against four of tungsten's fluorides, which also lack spin–orbit coupling, r²SCAN+rVV10 overbound by a mean 7% (0.9 eV). Removal energies haven't been checked against measurements, and aren't etch rates. They can jump by several eV between coverages, with how well the hole heals. Of about 1,600 whose remaining atoms another calculation also reached, a fifth were over 10% lower with the rest in its lowest known form. RPBE's removal energies can be far below the others'. In one test each on Si, TiN and HfO₂, relaxing the slabs in RPBE at its own volume raised them by 1, 5 and 19% (up to 0.65 eV), which closed under a fifth of that difference. A second search, twice as hard and from another seed, ended over 0.05 eV a cell above or below the first in 3 of 78 plain overlayers, and in 33 of 76 rebuilt layers. Those 33 differed by a median 3% of the mean reaction energy (0.04 eV), and four by over 10%. On the same structures and one k-point, VASP differed from our DFT code by a mean 0.7% in both 173 reaction energies (0.01 eV) and 100 removal energies (0.03 eV). Lower structures can still have been missed. A rebuilt layer's shift of levels depends on the structure that its search ended in, which all the methods share. In 76 such layers a second search moved it by a mean 22% (0.24 eV) in r²SCAN+rVV10, and by up to 2 eV, with a change of sign. It moved 78 plain overlayers' shifts by a mean 4%, and seven of those by 0.05 to 0.5 eV.", "lowest_structure_in_r²SCAN+rVV10": "Back bonds broken in the cell: 2. Added atoms that lie beneath a neighbour, other than H on N, O or a halogen: 0. Atoms other than H, N, O, S and halogens that lie over 1.2 Å from the starting places that they best match: 2 Si (up to 1.4 Å). Still whole: 0 of the 2 HCl.", "reaction_energies_eV (negative is downhill)": [{"reaction": "HCl(g) → HCl(surface, split or whole)", "mean_from_the_starting_surface": {"r²SCAN+rVV10": -0.84, "RPBE": -0.66, "rev-vdW-DF2": -0.83, "HSE06": -0.7}, "methods_on_its_sign": "they agree", "mean_from_1_to_2_in_the_cell": {"r²SCAN+rVV10": -0.83, "RPBE": -0.65, "rev-vdW-DF2": -0.82, "HSE06": -0.69}}], "taking_off_an_atom": {"about": "The energy to take one atom of the surface into the gas, alone or with ligands from within 5 Å. PET-MAD-S ranked up to 12 unlike atoms that have enough within that reach, mostly with only their own and the nearest others, and DFT relaxed what the easiest of those left behind. That had no further search, so each value is an upper bound on its reaction's energy in this cell. A lone atom was taken from a modified site. Bonds and moves are net changes, since a like atom can drop into the hole. Only these products were tried.", "from_this_surface": [{"leaves_as": "H₂O(g)", "its_unpaired_electrons_in_r²SCAN+rVV10": 0, "energy_eV": {"r²SCAN+rVV10": 4.97, "RPBE": 4.81, "rev-vdW-DF2": 4.74, "HSE06": 4.94}, "methods_on_the_sign": "they agree", "bonds_cut": {"Si–O": 2, "O–H": 2}, "net_bonds_gained_by_the_rest": {"Si–O": 2, "Si–Cl": 1}, "its_ligands": "It had none of its 2 ligands, and took 2 from other atoms.", "atoms_tried": 2, "largest_move_of_the_rest_Å": 3.46, "with_the_rest_in_its_lowest_known_form": {"about": "Another calculation reached a lower structure of the remaining atoms, as the surface with O replaced by 2 Cl (1 in the cell). Getting there from this one may take several hops, which weren't calculated.", "energy_eV": {"r²SCAN+rVV10": 1.75, "RPBE": 0.68, "rev-vdW-DF2": 1.48, "HSE06": 1.32}}}]}, "the_modified_layer": {"about": "All in r²SCAN+rVV10, as means over each group. For the surface's own atoms, two numbers are the values before and after the modification. Bonds are judged by distance. A back bond joins two of the starting surface's atoms, other than H and terminal groups, and counts as broken once it's 25% longer or another atom has gone into it. ICOHP (more negative for a stronger covalent bond, and not a bond energy) and the bond order ICOBI come from our DFT code's own, still provisional projection, and compare only between bonds of the same elements. Bader's charges are left out where their basins are in doubt. Löwdin's depend on the projection, and show only trends.", "added_atoms": [{"atoms": "2 Cl, bonded to 1 Si", "height_over_those_Å": 1.94, "Bader_charge_e": -0.78, "Löwdin_charge_e": -0.21, "Cl–Si": {"length_Å": 2.012, "ICOHP_eV": -8.48, "ICOBI": 0.94}}, {"atoms": "2 H, bonded to 1 O", "height_over_those_Å": 0.31, "Bader_charge_e": 0.64, "Löwdin_charge_e": 0.39, "H–O": {"length_Å": 0.972, "ICOHP_eV": -9.62, "ICOBI": 0.72}}], "lowest_and_highest_added_atom_over_the_starting_top_Å": [-2.64, 2.7], "mean_distance_to_the_nearest_like_added_atom_Å": {"H": 4.81, "Cl": 4.74}, "the_surface's_atoms": [{"atoms": "2 O, bonded to 1 H of the added atoms", "rise_Å": -0.69, "Bader_charge_e": [-1.68, -1.49], "change_of_Löwdin_charge_e": 0.05, "back_bonds_an_atom": {"before": 2.0, "kept": 1.0, "broken": 1.0}, "kept_back_bonds": {"to": "Si", "length_Å": [1.623, 1.601], "ICOHP_eV": [-8.95, -9.45], "ICOBI": [0.75, 0.817]}}, {"atoms": "2 Si, bonded to 1 Cl of the added atoms", "rise_Å": 1.38, "Bader_charge_e": [3.35, 3.3], "change_of_Löwdin_charge_e": -0.14, "back_bonds_an_atom": {"before": 4.0, "kept": 3.0, "broken": 1.0}, "kept_back_bonds": {"to": "O", "length_Å": [1.607, 1.61], "ICOHP_eV": [-9.12, -8.81], "ICOBI": [0.758, 0.745]}}], "broken_back_bonds_in_the_cell": 2}, "levels_eV": {"about": "The edges are the highest filled and lowest empty levels on the mesh, from the vacuum over the top face. The whole slab's are often states of its untreated back, so the upper half's take only levels with a third or more of their weight above about the starting slab's middle, and can jump by 1 eV or more as a level crosses that share. They are a thin slab's, which may be surface states, and aren't the bulk's ionisation energy or electron affinity.", "edges": {"r²SCAN+rVV10": {"before": {"whole_slab": [-8.75, -2.26], "upper_half": [-8.84, -1.56]}, "after": {"whole_slab": [-8.37, -2.07], "upper_half": [-8.37, -2.07]}}, "HSE06": {"before": {"whole_slab": [-9.69, -1.99], "upper_half": [-9.74, -1.36]}, "after": {"whole_slab": [-9.27, -1.79], "upper_half": [-9.27, -1.28]}}}, "rise_of_the_vacuum_level_over_the_held_atoms'_potential": {"r²SCAN+rVV10": -0.22, "RPBE": -0.2, "rev-vdW-DF2": -0.23, "HSE06": -0.23}}, "other_structures": {"others_that_r²SCAN+rVV10_relaxed_to_within_0.01_to_0.2_eV_a_cell": 4}, "structure": {"about": "Relaxed in r²SCAN+rVV10, in Cartesian Å, and without its 42 deepest atoms.", "cell": [[12.878, 0.0, 0.0], [-6.439, 11.153, 0.0], [0.0, 0.0, 27.0]], "added": ["Cl -0.93 5.76 12.63", "Cl -1.83 10.41 12.60", "H -1.33 7.03 7.30", "H 4.16 0.59 7.29"], "others": ["Si -0.60 6.10 10.67", "Si -1.49 10.85 10.67", "O 6.31 0.55 10.50", "O 0.78 6.91 10.47", "O 3.72 0.54 10.07", "O -1.82 6.94 10.05", "O -3.82 8.59 9.95", "O 9.92 3.74 9.94", "O 1.70 2.17 9.94", "O 4.35 10.09 9.90", "O 5.32 5.41 9.88", "O 6.43 8.49 9.86", "O -0.92 2.15 9.86", "O -0.49 4.73 9.84", "O 7.32 3.70 9.82", "O -1.34 9.50 9.79", "O 2.67 5.25 9.77", "O 1.71 10.01 9.76", "O -6.04 11.06 9.73", "O 7.83 6.28 9.71", "O 8.63 1.44 9.67", "O 4.17 3.10 9.63", "O 3.10 7.82 9.59", "Si 7.51 0.30 9.45", "Si 1.99 6.67 9.43", "Si -2.33 8.31 9.40", "Si 3.18 1.87 9.38", "Si -1.48 3.57 9.33", "Si 5.83 9.88 9.32", "Si 7.78 7.84 9.31", "Si 0.40 1.45 9.30", "Si 6.79 5.12 9.29", "Si 8.65 2.99 9.26", "Si 4.05 4.66 9.22", "Si 3.07 9.38 9.20", "O 7.01 0.35 7.93", "O 1.50 6.68 7.90", "O -2.44 8.11 7.78", "O 3.04 1.66 7.76", "O -1.55 3.48 7.72", "O 5.75 9.80 7.70", "O 7.87 8.00 7.68", "O 6.69 5.04 7.68", "O 0.48 1.60 7.67", "O 8.77 3.15 7.64", "O 4.12 4.82 7.59", "O 3.18 9.59 7.58", "O -1.82 10.94 6.99", "O -0.91 6.22 6.97", "Si -3.70 7.85 6.74", "Si 10.11 3.08 6.73", "Si 1.78 1.46 6.72", "Si 4.54 9.44 6.69", "Si 5.47 4.67 6.69", "Si -0.26 11.02 6.64", "Si 0.65 6.24 6.61", "O 0.07 9.51 6.17", "O 10.18 1.57 6.15", "O 0.96 4.74 6.14", "O 4.61 7.93 6.14", "O 5.51 3.15 6.13", "O 9.18 6.37 6.11", "O -4.66 11.14 6.09", "O -3.56 8.87 5.51", "O 1.97 2.49 5.51", "O 10.19 4.06 5.46", "O 6.59 0.88 5.44", "O 4.69 10.43 5.43", "O 5.62 5.65 5.43", "O 1.09 7.25 5.41", "Si -3.97 10.30 4.89", "Si 1.54 3.93 4.89", "Si 0.63 8.71 4.89", "Si 6.14 2.33 4.89", "Si 5.22 7.11 4.89", "Si 10.74 0.74 4.89", "Si -3.05 5.52 4.89", "O -2.71 11.10 4.29", "O 2.81 4.72 4.29", "O 1.89 9.50 4.29", "O 7.41 3.13 4.29", "O 6.49 7.91 4.29", "O -0.87 1.54 4.29", "O -1.79 6.32 4.29"]}, "run_times": ["r²SCAN+rVV10 relaxation of the starting surface in our DFT code, with other functionals' single points (126 atoms): 661 s on 16 vCPUs (AMD EPYC).", "r²SCAN+rVV10 relaxations of a gas in our DFT code, with other functionals' single points, 2 runs (2 to 3 atoms): 291 to 800 s each on 8 vCPUs (AMD EPYC).", "relaxations with the treatment undone, on the learned potential PET-MAD-S (1.6): 42 s on 16 vCPUs (Intel Xeon 6975P-C).", "HSE06 single points in our DFT code, from r²SCAN+rVV10's states, 2 runs (126 to 130 atoms): 1,270 to 2,307 s each on 32 vCPUs (Intel Xeon).", "basin hopping on the learned potentials PET-MAD-XS and PET-MAD-S (1.6), 3 runs (130 atoms): 1,570 to 1,893 s each on 16 vCPUs (AMD EPYC).", "random changes to structures, with no calculation: 12 s on 4 vCPUs (AMD EPYC).", "relaxations with a learned potential, and not DFT, 3 runs (130 atoms): 1 to 18 s each on one shared H100.", "r²SCAN+rVV10 relaxations of a coverage's candidates in our DFT code, with other functionals' single points (130 atoms): 2,286 s on 16 vCPUs (Intel Xeon).", "r²SCAN+rVV10 relaxations of the surfaces that products leave behind, in our DFT code, with other functionals' single points (127 atoms): 1,127 s on 16 vCPUs (Intel Xeon 6975P-C)."]}